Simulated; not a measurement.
{"formula": "RaW(PO4)2", "space_group": "C2/m", "property": "band gap", "method": {"name": "HSE06, without phonons or spin–orbit coupling", "program": "dft", "known_error": "In our one test on a magnet of a 4d or 5d metal HSE06's gap was about 2 eV wider than the measured one, and in 44 magnetic insulators of 3d metals it missed by 0.7 eV on average."}, "notes": ["Whether the gap is direct is judged in the zone of the magnetic cell, which is twice as large as the crystal's primitive cell and folds its bands.", "Spin–orbit coupling, which is left out, may change this gap.", "An atomic sphere holds only a third to three quarters of a 4d or 5d ion's spin.", "The remaining notes are on the crystal's structure and ground state.", "Nearly all the compounds of Ra from which the hull is built are copies of like elements' compounds, so a missing competing phase is likelier than usual.", "The gap in r²SCAN+U may be too narrow, but a U on Mo or W can also open a gap in a crystal that is really a metal.", "The magnetic orders were compared without spin–orbit coupling, which is strong on W, and can change which is lowest.", "r²SCAN+U can choose the wrong magnetic order, or give one to a crystal that really has none."], "caution": "Some of these results are doubtful; see the notes after them.", "structure": {"cell": {"a": 8.278, "b": 5.329, "c": 8.038, "beta": 95.18}, "sites": [["Ra", "2a", 0, 0, 0], ["W", "2c", 0, 0, 0.5], ["P", "4i", 0.3718, 0, 0.7057], ["O", "4i", 0.2362, 0, 0.5611], ["O", "4i", 0.3159, 0, 0.8798], ["O", "8j", 0.0237, 0.2629, 0.3156]], "relaxed_in": "r²SCAN+U (U = 3 eV on W)", "starting_structure": "a guess, made by putting other elements into a structure that a learned potential had relaxed, and scaling its cell"}, "values": {"band_gap_eV": 1.75, "gap_type": "direct", "least_direct_gap_eV": 1.75, "band_gap_with_spin_orbit_eV": null, "sizes_of_the_largest_moments_within_atomic_spheres_μB": {"W": 0.91}}, "ground_state": {"method": "r²SCAN+U", "program": "dft", "energy_above_hull_meV_per_atom": 0, "band_gap_eV": 1.97, "band_gap_with_spin_orbit_eV": 2.01, "magnetic_order": "antiferromagnetic"}, "notes_on_the_results": {"notes": ["HSE06 can hold up moments and open a false gap in a compound of a 4d or 5d metal that is really a metal, as many ruthenates and molybdates are.", "HSE06 with spin–orbit coupling isn't set up here for magnets. The change that the coupling makes in r²SCAN+U would leave a gap of 1.79 eV, but what it does to this partly filled shell there needn't hold in HSE06.", "The remaining notes are on the crystal's structure and ground state.", "The lowest calculated mixture of competing phases rests on the fitted energy of W, with which that metal's compounds are usually off by 0.1 eV for each of its atoms, and seldom by over 0.3. Alloys and other metal-rich compounds of W are left out in r²SCAN+U, and one of them might lower the mixture."]}, "run_times": {"this_property": ["HSE06 single point, 2 runs (24 atoms, 16 k-points, spin-polarised): 29 to 30 s each on 16 vCPUs (AMD EPYC).", "PBEsol+U single point, 2 runs (24 atoms, 12 k-points, spin-polarised): 29 to 41 s each on 4 vCPUs (Intel Xeon).", "PBEsol+U search for the lowest filling of the orbitals (24 atoms, 12 k-points, spin-polarised, light settings): 91 s on 4 vCPUs (Intel Xeon).", "Together these used 26 vCPU-minutes."]}}